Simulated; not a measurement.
{"formula": "LiEuPSe4", "space_group": "Ama2", "property": "relaxed structure and ground state", "method": {"name": "r²SCAN", "program": "dft", "in_general": "The crystal is relaxed with density functional theory in a plane-wave PAW code, using r²SCAN, a meta-GGA functional, with spin. DFT starts from a learned potential's guess (PET-MAD or PET-OMat) where that lies near the starting structure, and from the starting structure too where the guess goes far. A few collinear magnetic orders are tried wherever a moment survives, and the relaxation keeps the starting symmetry unless such an order lowers it. All this is at 0 K, for perfectly ordered crystals, without zero-point energy, spin–orbit coupling, a Hubbard U or long-range dispersion forces.", "caveats": ["r²SCAN can make the volume of a compound of divalent Eu 5% too small. It also binds trivalent Eu too weakly, by about 0.6 eV for each Eu atom beyond its usual error, in our test against measurement."]}, "notes": ["r²SCAN can make the volume of a compound of divalent Eu 5% too small. It also binds trivalent Eu too weakly, by about 0.6 eV for each Eu atom beyond its usual error, in our test against measurement."], "caution": "Some of these results are doubtful; see the notes after them.", "values": {"volume_Å3_per_atom": 25.94, "density_g_per_cm3": 4.62, "formation_energy_eV_per_atom": -1.053, "cohesive_energy_eV_per_atom": 3.52, "band_gap_eV": 0.15, "least_direct_gap_eV": 0.15, "magnetic_order": "antiferromagnetic", "net_spin_moment_μB_per_formula_unit": 0.0, "largest_atomic_spin_moment_μB": 6.85}, "structure": {"cell": {"a": 9.807, "b": 9.915, "c": 7.47}, "sites": [["Li", "4a", 0, 0, 0], ["Eu", "4a", 0, 0, 0.4741], ["P", "4b", 0.25, 0.2099, 0.9864], ["Se", "4b", 0.25, 0.0253, 0.1601], ["Se", "4b", 0.25, 0.3913, 0.1585], ["Se", "8c", 0.0604, 0.209, 0.8228]], "relaxed_in": "r²SCAN", "starting_structure": "a calculated one from the Materials Project", "before_relaxation": {"space_group": "Ama2", "cell": {"a": 9.713, "b": 10.012, "c": 7.593}, "sites": [["Li", "4a", 0, 0, 0], ["Eu", "4a", 0, 0, 0.4746], ["P", "4b", 0.25, 0.2159, 0.9989], ["Se", "4b", 0.25, 0.0291, 0.1695], ["Se", "4b", 0.25, 0.3995, 0.1691], ["Se", "8c", 0.0569, 0.213, 0.8348]]}}, "notes_on_the_results": {"notes": ["Relaxed LiEuPSe₄: space group Ama2, 14 atoms in the primitive cell, 25.94 Å³ per atom, 4.62 g/cm³", "Neighbours: Li has 4 Se (2 at 2.53 and 2 at 2.74 Å) and 1 Eu at 3.54 Å [LiSe₄, with angles of 87, 117, 121 and 128°]. Eu has 8 Se at 3.01 to 3.40 Å and 1 Li at 3.54 Å. P has 4 Se (1 at 2.21, 2 at 2.23 and 1 at 2.24 Å). Se1 has 1 P at 2.24 Å, 2 Li at 2.74 Å and 2 Eu at 3.40 Å. Se2 has 1 P at 2.21 Å and 2 Eu at 3.01 Å. Se3 has 1 P at 2.23 Å, 1 Li at 2.53 Å and 2 Eu at 3.16 and 3.38 Å. The shortest Eu–P distance is 3.78 Å.", "Formation energy: −1.053 eV per atom, from bcc Li (space group Im-3m), distorted bcc Eu (space group Cmme, antiferromagnetic in r²SCAN), black P (space group Cmce; measured enthalpies usually start from red P or else from white P, which lies higher) and trigonal Se (space group P3_121).", "Magnetism: antiferromagnetic, with no net moment. Spins are parallel out to 4.90 Å, and opposed in all of the Eu–Eu pairs at 6.21 Å and in none at 7.47 Å. The spins form alternating (010) layers, 5.0 Å apart. The pairs that Se bridges at over 140° are Eu–Se–Eu at 6.21 Å (143°), all opposed. The moments within atomic spheres, whose radii are about 0.4 of each atom's shortest bond and so grow with it, are Eu ±6.85 μB.", "This is the lowest state found from nine collinear starts. On the structure relaxed from parallel spins, rougher runs with fewer k-points give the states these energies in meV per Eu, by the share of Eu–Eu pairs that are opposed: this order (none at 4.90 Å and all at 6.21 Å), −1.5; none at 4.90 Å and half at 6.21 Å, −1.0; half at 4.90 Å and half at 6.21 Å, −0.8; half at 4.90 Å and all at 6.21 Å, −0.7; parallel, 0. With the full k-points, and relaxed only where that promised a gain, this state lies 1.7 meV per Eu below parallel spins. Relaxing this order promised next to no gain, so its structure is the one to which the parallel start relaxed. The list leaves out further states, from −0.7 up.", "Band gap (r²SCAN): 0.15 eV, direct. That is in the zone of the magnetic cell, which is twice as large as the crystal's primitive cell and folds its bands. But r²SCAN puts europium's filled 4f states too high, so the real gap may be much wider."], "on_the_method": {"caveats": ["Band gap (r²SCAN): 0.15 eV, direct. That is in the zone of the magnetic cell, which is twice as large as the crystal's primitive cell and folds its bands. But r²SCAN puts europium's filled 4f states too high, so the real gap may be much wider."]}}, "run_times": {"this_calculation": ["r²SCAN single point (14 atoms, 32 k-points, spin-polarised): 18 s on 4 vCPUs (AMD EPYC).", "r²SCAN single point, 15 runs (spin-polarised): from 12 s (14 atoms, 96 k-points, light settings) to 79 s (28 atoms, 128 k-points) on 16 vCPUs, summing to 8.5 min.", "r²SCAN relaxation (14 atoms, 108 k-points, spin-polarised, 6 steps): 55 s on 16 vCPUs (Intel Xeon).", "r²SCAN single point with band energies, 2 runs (28 atoms, 128 k-points, spin-polarised): 61 s (bands at 4 k-points) and 3.9 min (bands at 55 k-points) on 16 vCPUs (AMD EPYC).", "Together these used 3.8 vCPU-hours."]}}